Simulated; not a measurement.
{"formula": "ZrO2", "space_group": "Fm-3m", "property": "formation and cohesive energy", "units": {"formation energy": "eV per atom", "cohesive energy": "eV per atom"}, "notes": ["The measured volume is a single paper's, mostly at room temperature, and other papers' can differ from it by 1 or 2%.", "These energies are for 0 K, without zero-point motion, and without spin–orbit coupling unless their method names it.", "The starting structure is a measured one from the Crystallography Open Database, with 3 atoms in the primitive cell.", "Pure ZrO₂ is cubic only when very hot. Cubic crystals measured at room temperature usually hold Y or Ca, with O vacancies. This is the pure oxide.", "A method without structure_from relaxed the crystal itself. Its time sums all of its runs on this crystal, with any search of magnetic orders. A method with structure_from starts from that ground state, whose runs its time leaves out, and so does one with relaxed_again_from, which then relaxes the crystal by its own method. Runs on elements and free atoms, which many crystals share, are mostly left out too. Machines differ, so like runs' times can differ severalfold. K-points are counted before symmetry."], "calculated": {"the local density approximation": [{"method": "LDA", "program": "our DFT code", "notes": ["Its PAW files were made for PBE, and in tests two programs' LDA formation energies typically differed by 0.01 eV per atom, and by 0.02 in oxides."], "values": {"formation energy": -3.788}, "volume_above_measured_percent": -3.7, "vCPU_hours": 0.0078, "longest_run": "Our DFT code, LDA single point (3 atoms, 7×7×7 k-mesh, spin-polarised): 2 s on 4 vCPUs (Intel Xeon)"}], "GGAs": [{"method": "BLYP", "program": "our DFT code", "values": {"formation energy": -3.482}, "volume_above_measured_percent": 4.5, "vCPU_hours": 0.011, "longest_run": "Our DFT code, BLYP relaxation (3 atoms, 7×7×7 k-mesh, 5 steps): 3 s on 4 vCPUs (Intel Xeon)"}, {"method": "PBE", "program": "our DFT code", "values": {"formation energy": -3.348}, "volume_above_measured_percent": 1.5, "vCPU_hours": 0.0067, "longest_run": "Our DFT code, PBE relaxation (3 atoms, 7×7×7 k-mesh, 4 steps): 2 s on 4 vCPUs (Intel Xeon)"}, {"method": "PBEsol", "program": "our DFT code", "values": {"formation energy": -3.474}, "volume_above_measured_percent": -1.5, "vCPU_hours": 0.0089, "longest_run": "Our DFT code, PBEsol single point (3 atoms, 7×7×7 k-mesh, spin-polarised): 2 s on 4 vCPUs (Intel Xeon)"}, {"method": "revPBE", "program": "our DFT code", "values": {"formation energy": -3.16}, "volume_above_measured_percent": 3.0, "vCPU_hours": 0.0089, "longest_run": "Our DFT code, revPBE relaxation (3 atoms, 7×7×7 k-mesh, 5 steps): 4 s on 4 vCPUs (Intel Xeon)"}, {"method": "RPBE", "program": "our DFT code", "values": {"formation energy": -3.138}, "volume_above_measured_percent": 3.6, "vCPU_hours": 0.0089, "longest_run": "Our DFT code, RPBE single point with band energies (3 atoms, 7×7×7 k-mesh, bands at 68 k-points): 3 s on 4 vCPUs (Intel Xeon)"}], "GGAs with dispersion forces": [{"method": "BEEF-vdW", "program": "VASP 6.6.1", "values": {"formation energy": -3.361}, "volume_above_measured_percent": 2.5}, {"method": "optB86b-vdW", "program": "VASP 6.6.1", "values": {"formation energy": -3.597}, "volume_above_measured_percent": 0.1}, {"method": "optB88-vdW", "program": "VASP 6.6.1", "values": {"formation energy": -3.686}, "volume_above_measured_percent": 1.1}, {"method": "PBE+D3", "program": "our DFT code", "values": {"formation energy": -3.432}, "volume_above_measured_percent": -0.1, "vCPU_hours": 0.0089, "longest_run": "Our DFT code, PBE+D3 relaxation (3 atoms, 7×7×7 k-mesh, 4 steps): 2 s on 4 vCPUs (Intel Xeon)"}, {"method": "rev-vdW-DF2", "program": "VASP 6.6.1", "values": {"formation energy": -3.583}, "volume_above_measured_percent": 0.3}, {"method": "revPBE+D3", "program": "our DFT code", "values": {"formation energy": -3.33}, "volume_above_measured_percent": -0.3, "vCPU_hours": 0.016, "longest_run": "Our DFT code, revPBE+D3 relaxation (3 atoms, 7×7×7 k-mesh, 4 steps): 3 s on 4 vCPUs (Intel Xeon)"}, {"method": "rVV10", "program": "VASP 6.6.1", "values": {"formation energy": -3.596}, "volume_above_measured_percent": 3.3}, {"method": "vdW-DF-cx", "program": "VASP 6.6.1", "values": {"formation energy": -3.541}, "volume_above_measured_percent": -0.8}, {"method": "vdW-DF2", "program": "VASP 6.6.1", "values": {"formation energy": -3.706}, "volume_above_measured_percent": 6.7}, {"method": "vdW-DF3-opt2", "program": "VASP 6.6.1", "values": {"formation energy": -3.626}, "volume_above_measured_percent": -0.1}], "meta-GGAs": [{"method": "LAK", "program": "VASP 6.6.1", "values": {"formation energy": -3.693}, "volume_above_measured_percent": 2.6}, {"method": "MS2", "program": "VASP 6.6.1", "values": {"formation energy": -3.512}, "volume_above_measured_percent": -0.4}, {"method": "revTPSS", "program": "VASP 6.6.1", "notes": ["In our tests this functional took one or more elements, which it isn't run on, to energies that seem too low by over 0.1 eV per atom. A compound could do the same."], "values": {"formation energy": -3.426}, "volume_above_measured_percent": 0.4}, {"method": "r²SCAN", "program": "our DFT code", "notes": ["Its formation energy is from ω-Zr (space group P6/mmm, lower in r²SCAN than its usual form) and O₂ molecules."], "values": {"formation energy": -3.686, "cohesive energy": 7.48}, "volume_above_measured_percent": 0.0, "vCPU_hours": 0.0089, "longest_run": "Our DFT code, r²SCAN single point (3 atoms, 7×7×7 k-mesh, spin-polarised): 2 s on 4 vCPUs (Intel Xeon 6975P-C)"}, {"method": "r²SCAN+D3", "program": "our DFT code", "values": {"formation energy": -3.728}, "volume_above_measured_percent": -0.8, "vCPU_hours": 0.014, "longest_run": "Our DFT code, r²SCAN+D3 single point with band energies (3 atoms, 7×7×7 k-mesh, bands at 73 k-points): 4 s on 4 vCPUs (Intel Xeon)"}, {"method": "r²SCAN+D4", "program": "our DFT code", "values": {"formation energy": -3.745}, "volume_above_measured_percent": -0.6, "vCPU_hours": 0.011, "longest_run": "Our DFT code, r²SCAN+D4 single point (3 atoms, 7×7×7 k-mesh, spin-polarised): 3 s on 4 vCPUs (Intel Xeon)"}, {"method": "r²SCAN+rVV10", "program": "our DFT code", "notes": ["Its formation energy is from ω-Zr (space group P6/mmm, lower in r²SCAN+rVV10 than its usual form) and O₂ molecules."], "values": {"formation energy": -3.756, "cohesive energy": 7.65}, "volume_above_measured_percent": -0.6, "vCPU_hours": 0.019, "longest_run": "Our DFT code, r²SCAN+rVV10 relaxation (3 atoms, 7×7×7 k-mesh, 4 steps): 5 s on 4 vCPUs (Intel Xeon)"}, {"method": "SCAN", "program": "VASP 6.6.1", "values": {"formation energy": -3.736}, "volume_above_measured_percent": -0.2}], "hybrid functionals": [{"method": "B3LYP", "program": "our DFT code", "values": {"formation energy": -3.694}, "volume_above_measured_percent": 1.6, "vCPU_hours": 0.14, "longest_run": "Our DFT code, B3LYP relaxation (3 atoms, 5×5×5 k-mesh, 4 steps): 24 s on 16 vCPUs (Intel Xeon)"}, {"method": "HSE06", "program": "our DFT code", "values": {"formation energy": -3.542}, "volume_above_measured_percent": -1.2, "vCPU_hours": 0.089, "longest_run": "Our DFT code, HSE06 relaxation (3 atoms, 5×5×5 k-mesh, 4 steps): 12 s on 16 vCPUs (Intel Xeon)"}, {"method": "HSE06+D3", "program": "our DFT code", "values": {"formation energy": -3.607}, "volume_above_measured_percent": -3.1, "vCPU_hours": 0.19, "longest_run": "Our DFT code, HSE06+D3 relaxation (3 atoms, 5×5×5 k-mesh, 4 steps): 32 s on 16 vCPUs (Intel Xeon)"}, {"method": "HSEsol", "program": "our DFT code", "values": {"formation energy": -3.656}, "volume_above_measured_percent": -3.0, "vCPU_hours": 0.074, "longest_run": "Our DFT code, HSEsol relaxation (3 atoms, 5×5×5 k-mesh, 4 steps): 9 s on 16 vCPUs (Intel Xeon)"}, {"method": "PBE0", "program": "our DFT code", "values": {"formation energy": -3.56}, "volume_above_measured_percent": -1.1, "vCPU_hours": 0.084, "longest_run": "Our DFT code, PBE0 relaxation (3 atoms, 5×5×5 k-mesh, 4 steps): 10 s on 16 vCPUs (Intel Xeon)"}, {"method": "r²SCAN0", "program": "our DFT code", "values": {"formation energy": -3.782}, "volume_above_measured_percent": -1.7, "vCPU_hours": 0.32, "longest_run": "Our DFT code, r²SCAN0 relaxation (3 atoms, 5×5×5 k-mesh, 4 steps): 49 s on 16 vCPUs (Intel Xeon)"}, {"method": "r²SCANh", "program": "our DFT code", "values": {"formation energy": -3.725}, "volume_above_measured_percent": -0.8, "vCPU_hours": 0.1, "longest_run": "Our DFT code, r²SCANh single point with band energies (3 atoms, 6×6×6 k-mesh, bands at 2 k-points): 11 s on 16 vCPUs (Intel Xeon)"}]}, "without_a_value": [{"methods": ["AM05 in VASP"], "why": "It gave no result. The electrons did not reach self-consistency."}, {"methods": ["r²SCAN-L in VASP"], "why": "Our set-up doesn't run it."}, {"methods": ["OFR2 in VASP"], "why": "Our set-up doesn't run it."}]}